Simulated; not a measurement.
{"formula": "AcPd4Cd", "space_group": "F-43m", "property": "relaxed structure and formation energy", "method": {"name": "r²SCAN", "program": "dft", "known_error": "On alloys and other crystals with few anions or none in our tests, it missed measured formation enthalpies by 0.05 eV per atom and volumes by 1.5% on average."}, "notes": ["A learned potential took the relaxation's first steps, and DFT finished it. No distortion of lower symmetry was looked for, except any that an order of spins or orbitals brings, so the crystal may be unstable against one.", "The values with spin–orbit coupling rest on a further run, with no atom moved. All the others leave it out.", "The hull is built from a list of measured and predicted phases of these elements, in the same method. Most of those were relaxed by a learned potential and then loosely by DFT, which in a few left the potential's cell as it was.", "In our tests the cohesive energies of 22 transition metals missed by 0.4 eV per atom on average, and a compound carries its elements' errors in proportion.", "The states at the Fermi level are averaged over about 0.1 eV.", "The formation energy is relative to fcc Ac, fcc Pd (ferromagnetic in r²SCAN, unlike the real metal; the moments lower that metal by about 10 meV per Pd atom) and hcp Cd.", "Our list of phases has no other structure of this formula, so none was compared.", "Actinium has no stable isotope, so this crystal is radioactive."], "values": {"formation_energy_eV_per_atom": -0.646, "energy_above_hull_meV_per_atom": 9, "cohesive_energy_eV_per_atom": 4.14, "band_gap_eV": 0.0, "states_at_fermi_level_per_eV_per_atom": 0.47, "unenhanced_sommerfeld_coefficient_mJ_per_K2_per_mol_of_atoms": 1.1, "density_g_per_cm3": 10.89, "volume_Å3_per_atom": 19.45, "magnetic_order": "none", "formation_energy_with_spin_orbit_eV_per_atom": -0.646, "band_gap_with_spin_orbit_eV": 0.0, "states_at_fermi_level_with_spin_orbit_per_eV_per_atom": 0.47, "dimensions_of_bonding": 3, "is_polar": false, "nearest_neighbours_Å": {"Pd–Pd": 2.72, "Pd–Cd": 3.21, "Ac–Pd": 3.22}, "neighbours": {"Ac": "12 Pd at 3.22 Å and 4 Cd at 3.36 Å", "Pd": "6 Pd (3 at 2.72 and 3 at 2.76 Å), 3 Cd at 3.21 Å and 3 Ac at 3.22 Å [icosahedron]", "Cd": "12 Pd at 3.21 Å and 4 Ac at 3.36 Å"}, "lowest_mixture_of_other_formulas": [{"formula": "Ac2Pd7", "space_group": "R-3m", "share_of_atoms": 0.441, "formation_energy_eV_per_atom": -0.714, "structure_is_from": "OQMD"}, {"formula": "PdCd", "space_group": "P4/mmm", "share_of_atoms": 0.333, "formation_energy_eV_per_atom": -0.46, "structure_is_from": "the Materials Project"}, {"formula": "Ac7Pd16", "space_group": "I-42m", "share_of_atoms": 0.226, "formation_energy_eV_per_atom": -0.826, "structure_is_by_analogy": true}], "energy_above_that_mixture_meV_per_atom": 9}, "structure": {"cell": {"a": 7.757}, "sites": [["Ac", "4a", 0, 0, 0], ["Pd", "16e", 0.6241, 0.6241, 0.6241], ["Cd", "4c", 0.25, 0.25, 0.25]], "relaxed_in": "r²SCAN", "before_relaxation": {"source": "a calculated one from the Open Quantum Materials Database", "space_group": "F-43m", "cell": {"a": 7.816}, "sites": [["Ac", "4a", 0, 0, 0], ["Pd", "16e", 0.6242, 0.6242, 0.6242], ["Cd", "4c", 0.25, 0.25, 0.25]]}}, "notes_on_the_results": {"notes": ["No lower state came from starting with parallel spins."]}, "run_times": {"relaxation_and_ground_state": ["The learned potential PET-MAD, first guess at the structure, which DFT may not use (6 atoms): 12 s on 4 vCPUs (Intel Xeon).", "r²SCAN single point, 5 runs (6 atoms): from 10 s (7×7×7 k-mesh, light settings) to 35 s (7×7×7 k-mesh, spin-polarised, light settings) on 4 vCPUs (Intel Xeon), summing to 95 s.", "r²SCAN relaxation (6 atoms, 7×7×7 k-mesh, 4 steps): 37 s on 4 vCPUs (Intel Xeon).", "r²SCAN single point with band energies (6 atoms, 7×7×7 k-mesh, bands at 72 k-points): 27 s on 4 vCPUs (Intel Xeon).", "r²SCAN single point with density of states (6 atoms, 6×6×6 k-mesh, 12×12×12 k-mesh for the density of states): 19 s on 4 vCPUs (Intel Xeon).", "r²SCAN+SOC single point with density of states (6 atoms, 6×6×6 k-mesh, 12×12×12 k-mesh for the density of states): 19 s on 16 vCPUs (AMD EPYC).", "Together these used 18 vCPU-minutes."]}}